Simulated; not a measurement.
{"material": "perovskite SrTiO₃, as a (111) film at 0% biaxial strain", "wanted": "its permittivity, soft modes and gap, as a capacitor's dielectric", "series": ["perovskite SrTiO₃, as a (hkl) film at 0% biaxial strain: the film's plane changes", "perovskite SrTiO₃, as a (111) film under biaxial strain: the strain changes", "perovskite ATiO₃, as a (111) film at 0% biaxial strain: A changes", "perovskite SrMO₃, as a (111) film at 0% biaxial strain: M changes"], "method": "Plane-wave PAW DFT in VASP 6.6.1 (a patched build, r10), at 0 K and without spin, in a neutral periodic cell, Sr₄Ti₄O₁₂. It has a cutoff of 600 eV, mostly the GW potentials, a correction for Pulay stress, and 16 k-points, moved a quarter of a step off Γ. The learned potential PET-MAD searched for distortions from 33 shaken starts, and PBEsol relaxed its lowest 3 minima and went on from the lowest. Each functional relaxed the atoms and the lattice itself, and went on downhill wherever a vibration at Γ was unstable, alone or with a strain, whose stiffness was taken from the learned potential. So only distortions with this cell's period were tried. The film is a bulk cell with no surfaces, which can stretch and shear out of its plane. Its strain is counted from the stress-free cell's lattice in the same functional, made cubic at its own volume, and is positive in tension. Force constants are by central differences: along all 57 directions in PBEsol, and along the soft and polar ones (12 in r²SCAN+rVV10 and 22 in the LDA) in the others, with PBEsol's between the rest. Optical permittivities and Born charges are by perturbation theory, which VASP doesn't have for meta-GGAs. So each permittivity that is labelled r²SCAN+rVV10 has that functional's structure and forces, but PBEsol's optical part and Born charges on that structure. For fields of 1 MV/cm, the atoms are relaxed at fixed strain under the field's forces on their zero-field Born charges, with the symmetry that the field leaves. Gaps are on a finer mesh through Γ. A hybrid's is for the r²SCAN+rVV10 structure, as PBEsol's gap there plus the hybrid's change from it on a coarse mesh. The dielectric-dependent hybrid is PBE0 with its share of exact exchange set to 1 over PBEsol's mean optical permittivity there.", "definitions": "Permittivities are relative and at fixed strain, for one domain with classical ions at 0 K, and have no part from moving walls, hopping defects or carriers. a, b and c are the conventional axes of the ideal perovskite structure, as this cell deforms them. Where it shears them, values along a, b and c are along the three perpendicular directions that lie nearest to them. A mean is a third of the trace. A numerical range is for every force constant being 0.1 eV/Å² stiffer or softer, and a permittivity is given as over a value where a direction that carries a dipole is too flat to resolve. The permittivity between two fields is the change in electric displacement over the change in field, each applied to the relaxed cell. An axis's soft mode is the lowest transverse vibration that gives at least a tenth of the ions' permittivity along it, or else the one that gives most. Where several give about a tenth, a slight change in the forces can change which that is. Even with no strain, a film's plane can split equal vibrations, and so their share. Vibrations within 5 per cm of each other count as one. A negative frequency is an imaginary one. A polar distortion is one that allows a polarisation which the ions on their ideal sites wouldn't, and may be only a dopant's off-centring. Shifts are from the nearest ideal sites, less the anions' mean shift. Their polarisation has no part from the electrons, and includes that of the atoms that move around a dopant or vacancy, which isn't ferroelectricity. Space groups hold within 0.012 Å, and coordinations are Hoppe's effective ones. A cell's framework is the bonds of the cations on Ti's sites, up to 1.3 times each one's mean length. The cell counts as its phase while it keeps most of the ideal framework's bonds, gains few others, and keeps roughly its shape, so it may be tilted, distorted, or rebuilt around a dopant.", "known_errors": ["Against measurements, where the first method is judged by marks that were set beforehand. In these checks alone, a cell with any polar distortion counts as having a 1/ε of 0, since none of the measured crystals is ferroelectric.", "1/ε of titanates and KTaO₃ at room temperature, in r²SCAN+rVV10, PBEsol and the LDA: 5 values are off by a mean 46%, 61% and 32%, or with signs −43%, −61% and −12% (mark 20%). That misses. Scored again afterwards, with each polar cell's own permittivity: 5 values are off by a mean 36%, 42% and 32%, or with signs −33%, −41% and −12%.", "1/ε of rutile, titanates and BaZrO₃ under 50 K, in r²SCAN+rVV10, PBEsol and the LDA: 6 values are off by a mean 32%, 49% and 31%, or with signs −27%, −49% and −2.7% (mark 20%). That misses.", "1/ε between undoped oxides or their axes, in r²SCAN+rVV10, PBEsol and the LDA: 20 changes are off by 23%, 24% and 26% of their mean size (mark 50%); the sign is right in 20, 20 and 20 of 20 (mark 80%). That passes. Scored again afterwards, with each polar cell's own permittivity: 20 changes are off by 24%, 26% and 26% of their mean size; the sign is right in 20, 19 and 20 of 20.", "Whether a crystal, alloy or strained film is ferroelectric when cold, in r²SCAN+rVV10, PBEsol and the LDA: it's right in 17, 15 and 17 of 19 (mark 80%). That passes.", "Anatase's soft mode under strain, with no measurement on strained rutile, in r²SCAN+rVV10, PBEsol and the LDA: 3 changes are off by 113%, 121% and 62% of their mean size (mark 50%); the sign is right in 3, 3 and 3 of 3 (mark 100%). That misses.", "SrTiO₃'s permittivity between ±1 MV/cm at room temperature, from a fit that is probably extrapolated, and which of two directions in rutile a field lowers more, in r²SCAN+rVV10, PBEsol and the LDA: 1 value is off by 39%, 54% and 17%, or with signs 39%, 54% and 17% (mark 30%); the sign is right in 1, 1 and 1 of 1 (mark 100%). That misses.", "Undoped oxides' soft modes at room temperature, in r²SCAN+rVV10, PBEsol and the LDA: 11 values are off by a mean 17%, 27% and 15%, or with signs −14%, −27% and −9% (mark 15%). That misses.", "Lattice constants from rutile to RuO₂, IrO₂ and SnO₂, in r²SCAN+rVV10, PBEsol and the LDA: 6 changes are off by 10%, 17% and 16% of their mean size (mark 20%); the sign is right in 6, 6 and 6 of 6 (mark 100%). That passes.", "Undoped oxides' lattice constants at room temperature, in r²SCAN+rVV10, PBEsol and the LDA: 12 values are off by a mean 0.2%, 0.3% and 1.2%, or with signs −0.2%, −0.3% and −1.2% (mark 0.5%). That passes.", "Undoped oxides' optical permittivity, which for the first method is PBEsol's on its structure, in r²SCAN+rVV10, PBEsol and the LDA: 7 values are off by a mean 15%, 16% and 15%, or with signs 15%, 16% and 15% (mark 10%). That misses.", "Undoped oxides' gaps, mostly optical ones, in HSE06, the dielectric-dependent hybrid, r²SCAN+rVV10, PBEsol and the LDA: 18 values are off by a mean 8%, 6%, 29%, 42% and 40%, or with signs −2.6%, 3.0%, −29%, −42% and −40% (mark 10%); 11 changes are off by 38%, 20%, 38%, 48% and 43% of their mean size (mark 50%); the sign is right in 10, 11, 10, 9 and 10 of 11 (mark 80%). That passes.", "Undoped SrTiO₃ is slightly ferroelectric here in r²SCAN+rVV10 and PBEsol, but not in the LDA, so a change that undoes this can raise its permittivity. The real crystal isn't polar even when cold, because of its ions' quantum motion, which is left out here.", "A ferroelectric cell's permittivity is that of one frozen domain. So a dopant or strain that makes it more polar can lower it here, and yet raise it at room temperature, by bringing the Curie point nearer. No such permittivity has a check against measurements.", "A finer k-mesh moved a soft mode's force constant by up to 0.1 eV/Å² in rutile, anatase and SrTiO₃, which is about 3% of a permittivity of 100, and 30% of one of 1,000. Equivalent axes can differ by as much. Four cases were repeated whole on finer meshes, which moved their gaps by under 1%.", "In the first 63 repeats in Quantum ESPRESSO, with other potentials, PBEsol's 1/ε differed by a median 3%. Soft crystals differed more: KTaO₃'s permittivity was about 330 here and 2,500 there, and BaO's 109 and 75.", "The learned potential slightly favours polar forms. Of the first 135 cells that were searched again from another seed, two ended lower, by 1 and 4 meV per formula unit. "], "doubts": ["Some of these results are doubtful; see the notes after them."], "static_permittivity_normal_to_the_film": {"r²SCAN+rVV10": 338, "PBEsol": 161, "LDA": 660}, "static_permittivity_along_a_b_c": {"r²SCAN+rVV10": ["over 410", "over 410", "over 410"], "PBEsol": [293, 319, 293], "LDA": [1130, 459, 1220]}, "mean_static_permittivity": {"r²SCAN+rVV10": "over 410", "PBEsol": 302, "LDA": 930}, "principal_static_permittivities": {"r²SCAN+rVV10": [338, "over 460", "over 460"], "PBEsol": [161, 355, 390], "LDA": [421, 870, 1510]}, "optical_permittivity_along_a_b_c": {"PBEsol on the r²SCAN+rVV10 structure": [6.25, 6.25, 6.25], "PBEsol": [6.17, 6.16, 6.17], "LDA": [6.33, 6.37, 6.32]}, "normal to the film": {"static_permittivity's_numerical_range": {"r²SCAN+rVV10": [299, 391], "PBEsol": [150, 173], "LDA": [520, 910]}, "permittivity_between_fields_of_±1_MV_per_cm": {"r²SCAN+rVV10": 302, "PBEsol": 340, "LDA": 262}, "polarisation_gained_in_each_field_uC_per_cm2": {"r²SCAN+rVV10": [12.69, 40.67], "PBEsol": [9.18, 50.9], "LDA": [23.07, 23.07]}, "energy_stored_in_each_field_J_per_cm3": {"r²SCAN+rVV10": [5.09, 5.2], "PBEsol": [4.04, 4.1], "LDA": [8.97, 8.97]}}, "soft_mode_along_a_b_c_per_cm": {"r²SCAN+rVV10": [18, 18, 18], "PBEsol": [25, 23, 25], "LDA": [41, 81, 41]}, "its_share_of_the_ions'_permittivity": {"r²SCAN+rVV10": [0.37, 0.37, 0.37], "PBEsol": [0.32, 0.4, 0.32], "LDA": [0.53, 0.87, 0.71]}, "the_cell's_lowest_and_highest_optical_vibration_per_cm": {"PBEsol": [23, 823]}, "gap_eV": {"r²SCAN+rVV10": 2.39, "PBEsol": 2.11, "LDA": 1.97, "HSE06": 3.51, "dielectric-dependent hybrid": 3.43}, "dielectric-dependent_hybrid's_share_of_exact_exchange": 0.16, "space_group": {"r²SCAN+rVV10": "R3c, with a polar distortion", "PBEsol": "Cc, with a polar distortion", "LDA": "P-1"}, "a_b_c_A": {"r²SCAN+rVV10": [3.897, 3.897, 3.896], "PBEsol": [3.892, 3.892, 3.892], "LDA": [3.847, 3.867, 3.848]}, "angles_deg": {"r²SCAN+rVV10": [90.0, 90.0, 90.0], "PBEsol": [90.0, 90.0, 90.0], "LDA": [89.9, 90.2, 89.9]}, "volume_per_formula_unit_A3": {"r²SCAN+rVV10": 59.17, "PBEsol": 58.94, "LDA": 57.26}, "mean_polar_shift_of_Ti_along_a_b_c_A": {"r²SCAN+rVV10": [0.034, 0.034, 0.031], "PBEsol": [0.051, 0.05, 0.05], "LDA": [0.0, 0.0, 0.0]}, "polarisation_of_the_ions'_shifts_by_formal_charges_uC_per_cm2": {"r²SCAN+rVV10": 8.6, "PBEsol": 13.4, "LDA": 0.0}, "mean_angle_at_the_anions_that_join_octahedra_deg": {"r²SCAN+rVV10": 173.2, "PBEsol": 170.4, "LDA": 171.3}, "as_a_film": {"normal_along_a_b_c": [0.58, 0.58, 0.58], "mean_stress_in_the_plane_GPa": {"r²SCAN+rVV10": -0.1, "PBEsol": -0.2, "LDA": 0.1}, "energy_over_the_stress-free_cell_meV_per_formula_unit": {"r²SCAN+rVV10": 0.1, "PBEsol": 0.0, "LDA": 0.5}}, "what_explains_them_in_r²SCAN+rVV10": {"by_element": {"Sr": {"mean_bond_A": 2.743, "shortest_bond_A": 2.647, "coordination": 11.7, "largest_shift_A": 0.04, "mean_PBEsol_born_charge_along_a_b_c_e": [2.55, 2.55, 2.55]}, "Ti": {"mean_bond_A": 1.948, "shortest_bond_A": 1.918, "coordination": 5.9, "largest_shift_A": 0.06, "mean_PBEsol_born_charge_along_a_b_c_e": [7.17, 7.17, 7.17]}, "O": {"largest_shift_A": 0.11, "mean_PBEsol_born_charge_along_a_b_c_e": [-3.24, -3.24, -3.24]}}, "framework's_bonds": {"ideal": 24, "lost": 0, "new": 0}, "valence_edge": {"over_the_mean_potential_at_the_oxygen_cores_eV": 122.17, "elements'_shares": {"O": 0.98}}, "conduction_edge": {"over_the_mean_potential_at_the_oxygen_cores_eV": 124.57, "elements'_shares": {"Ti": 0.93}}}, "changes": {"from": "perovskite SrTiO₃, stress-free", "1000 over the mean static permittivity": {"r²SCAN+rVV10": 0.0, "PBEsol": 0.2, "LDA": -0.4, "methods_agree_on_the_sign": "too close to tell", "note": "In r²SCAN+rVV10 this change is only an estimate, since a direction in this cell is too flat to resolve. With a force constant of 0.02 eV/Å² there, 1000 over that cell's permittivity is 1.5, but it could be from 0 to 2.5."}, "the gap, in eV": {"r²SCAN+rVV10": 0.01, "PBEsol": -0.01, "LDA": -0.01, "HSE06": 0.02, "dielectric-dependent hybrid": 0.01, "methods_agree_on_the_sign": "too close to tell"}}, "r²SCAN+rVV10_structure": {"cell_A": [[3.896, 3.896, -0.002], [3.897, -3.897, 0.0], [0.001, 0.001, -7.793]], "fractional_positions": {"Sr": "0.0036 0.0000 0.4983; 0.0036 0.0000 0.9983; 0.5036 0.5000 0.4983; 0.5036 0.5000 0.9983", "Ti": "0.0056 0.5000 0.7474; 0.0056 0.5000 0.2474; 0.5056 0.0000 0.7474; 0.5056 0.0000 0.2474", "O": "0.9969 0.4801 0.5014; 0.9969 0.5199 0.0014; 0.2561 0.2591 0.7614; 0.4969 0.0199 0.5014; 0.2378 0.2409 0.2415; 0.4969 0.9801 0.0014; 0.2378 0.7591 0.7415; 0.2561 0.7409 0.2614; 0.7561 0.2409 0.7614; 0.7378 0.7409 0.7415; 0.7378 0.2591 0.2415; 0.7561 0.7591 0.2614"}}, "notes_on_the_results": {"doubts": ["In the LDA a vibration that carries a dipole is so soft that the static permittivity normal to the film is uncertain by more than 20%.", "The functionals differ more than twofold on the static permittivity normal to the film.", "The cell has a polar distortion in r²SCAN+rVV10 and PBEsol but not in the LDA, so their static permittivities lie on opposite sides of a polar instability.", "In r²SCAN+rVV10 and PBEsol a field of 1 MV/cm seems to switch the cell to another polarisation or form, which may even lie slightly lower, so the permittivity between the fields includes that jump, and may not be reversible.", "In r²SCAN+rVV10 and PBEsol the cell is polar, so its permittivity may be a frozen ferroelectric's, and far from that at room temperature.", "In r²SCAN+rVV10 and PBEsol a vibration is so flat that the space group, and the directions of any tilts or polarisation, aren't settled."]}, "run_times": ["a search with the learned potential PET-MAD, 2 runs (20 atoms): 117 to 157 s each on 16 vCPUs (AMD EPYC).", "PBEsol relaxation in VASP, 6 runs (20 atoms): 125 to 366 s each on 16 vCPUs (AMD EPYC).", "PBEsol forces on displaced atoms in VASP, 6 runs (20 atoms): 686 to 1,289 s each on 16 vCPUs (AMD EPYC, Intel Xeon).", "r²SCAN+rVV10 relaxation in VASP, 3 runs (20 atoms): 293 to 1,608 s each on 16 vCPUs (AMD EPYC).", "PBEsol permittivity and Born charges by perturbation theory in VASP, 3 runs (20 atoms): 490 to 1,308 s each on 16 vCPUs (AMD EPYC, Intel Xeon).", "r²SCAN+rVV10 forces on displaced atoms in VASP, 6 runs (20 atoms): 593 to 840 s each on 16 vCPUs (AMD EPYC).", "r²SCAN+rVV10 relaxation under constant forces in VASP, 3 runs (20 atoms): 1,265 to 1,321 s each on 16 vCPUs (AMD EPYC).", "r²SCAN+rVV10 levels on a fine mesh in VASP (20 atoms): 251 s on 16 vCPUs (Intel Xeon).", "PBEsol relaxation under constant forces in VASP, 2 runs (20 atoms): 301 to 590 s each on 16 vCPUs (AMD EPYC, Intel Xeon).", "PBEsol levels on a fine mesh in VASP, 3 runs (20 atoms): 170 to 227 s each on 16 vCPUs (AMD EPYC).", "LDA relaxation in VASP, 2 runs (20 atoms): 856 to 956 s each on 16 vCPUs (AMD EPYC).", "LDA forces on displaced atoms in VASP, 4 runs (20 atoms): 135 to 761 s each on 16 vCPUs (AMD EPYC).", "LDA permittivity and Born charges by perturbation theory in VASP (20 atoms): 707 s on 16 vCPUs (AMD EPYC).", "LDA relaxation under constant forces in VASP (20 atoms): 672 s on 16 vCPUs (AMD EPYC).", "LDA levels on a fine mesh in VASP (20 atoms): 224 s on 16 vCPUs (AMD EPYC).", "HSE06 single point in VASP, 2 runs (20 atoms): 371 to 451 s each on 32 vCPUs (AMD EPYC, Intel Xeon).", "dielectric-dependent hybrid single point in VASP (20 atoms): 342 s on 32 vCPUs (AMD EPYC)."]}